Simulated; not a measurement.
{"material": "NiP₃ on SiGe(110)", "family": "metallic compounds on silicon and germanium", "design": {"semiconductor": "SiGe", "face": "(110)", "contact": "NiP3"}, "name": "NiP₃ on SiGe(110)", "semiconductor": "SiGe", "semiconductor_face": "(110)", "contact": "NiP3", "contact_structure": "relaxed from COD 1526484", "contact_space_group": "Im-3", "spin": "none, so any magnetic order is left out", "terminating_element": null, "segregated_element": null, "method": "Periodic cells of alternating semiconductor and contact, each with two interfaces and its own orientation of the contact, which takes the strain. The learned potential PET-MAD chose each cell's endings and arrangement. Our DFT code then relaxed all but the semiconductor's middle in r²SCAN (PAW, 480 eV). A barrier joins r²SCAN's Fermi level to the bulk's HSE06 band edges through the electrostatic potential in that middle, with spin–orbit coupling in the valence edge. It and the interface energy are means of the cell's two interfaces. The interface energy is against the bulk semiconductor and the strained contact, whose strain energy is the learned potential's, at the chemical potentials given, which are in the middle of any range that is left free, and against the pure element for any added atoms. That with no reservoir has each cell at the potentials that favour it least, of those that the two crystals allow. A relaxation has settled once its forces are under 0.12 eV/Å and the next step promises under 0.03 eV, or once they are under 0.35 eV/Å and two steps have gained under 0.03 eV.", "check_against_measurements": {"summary": "This method failed its comparison with measurements on such contacts. Against published barriers of 12 compound contacts on Si and Ge, half of them sputtered nitrides and most with one reading, it was 0.30 eV off (root mean square). The difference between two contacts was 0.36 eV off, which is worse than the 0.26 eV of predicting none, and had the right sign in only 7 of 18 pairs that differ by 0.2 eV or more. Three of the nitrides, including the worst miss, had an amorphous layer at the interface, which the calculation lacks, but it fails without them too. SiGe and interface energies are unchecked. So these values are this method's, and aren't known to be a real contact's.", "properties": {}}, "notes": ["with one cell, the barrier is that of the arrangement found, and another search could give a different one", "every interface is clean and at 0 K; the search lets the outer 3 to 4 Å of each crystal mix, which for a reactive metal can take up most or all of the contact, as that may be only 11 Å thick", "the search is short and can miss the lowest arrangement, and the barriers have no image lowering or band bending", "the k-mesh is shifted to leave out the zone's centre, so states at a band's very edge aren't sampled; a negative barrier means that the Fermi level lies in the band, and its size is rough", "VASP supplied the band edges' small steps from the k-mesh to the true extrema, and the spin–orbit shift", "SiGe is an ordered crystal, which stands for the alloy with equal parts"], "electron_barrier_eV": 0.35, "hole_barrier_eV": 0.68, "hse06_band_gap_eV": 1.03, "interface_energy_J_per_m2": 0.6, "interface_energy_with_no_reservoir_J_per_m2": 0.85, "values_are": "means over the cells", "cells_without_a_result": 0, "barrier_standard_error_eV": 0.14, "barrier_standard_error_is": "from the 0.14 eV by which such a contact's cells usually scatter", "chemical_potentials_against_the_elements_eV": {"Si": 0.01, "Ge": 0.01, "Ni": -0.68, "P": -0.22}, "cells": [{"contact_face": "(110)", "contact_strains_percent": [0.6, 0.6], "area_angstrom2": 43.5, "formula": "Ge26Ni10P24Si26", "electron_barrier_eV": 0.35, "hole_barrier_eV": 0.68, "interface_energy_J_per_m2": 0.6, "k_mesh": [4, 4, 1], "largest_force_eV_per_angstrom": 0.068, "relaxation_settled": true, "thickest_mixed_layer_angstrom": 0.0, "contact_atoms": 34, "contact_atoms_over_3.6_angstrom_from_the_semiconductors": 20, "structure_from_the_learned_potential": {"lattice_angstrom": [[3.921, 5.545, 0.0], [-3.921, 5.545, 0.0], [-1.982, 1.981, 36.987]], "species": ["P", "P", "Ni", "Ni", "P", "P", "P", "P", "P", "Ni", "Ni", "Si", "Ge", "Ge", "Si", "Ge", "Ge", "Si", "Si", "Si", "Si", "Ge", "Ge", "Si", "Si", "Ge", "Ge", "Si", "Si", "Ge", "Ge", "Si", "Si", "Ge", "Ge", "Si", "Si", "Ge", "Ge", "Si", "Si", "Ge", "Ge", "Si", "Si", "Ge", "Ge", "Si", "Si", "Ge", "Ge", "Ge", "Ge", "Si", "Si", "Si", "Si", "Ge", "Ge", "Ge", "Ge", "Si", "Si", "Ni", "Ni", "P", "P", "P", "P", "P", "Ni", "Ni", "P", "P", "P", "P", "P", "P", "P", "Ni", "Ni", "P", "P", "P", "P", "P"], "cartesian_positions_angstrom": [[-1.952, 4.128, -15.77], [1.97, 6.384, -15.712], [-0.002, 5.25, -15.744], [0.023, 10.796, -15.74], [-0.843, 8.829, -15.0], [0.86, 3.283, -15.0], [1.97, 8.01, -14.191], [-0.789, 5.974, -13.541], [-3.109, 5.976, -13.54], [0.028, 2.441, -13.158], [-0.01, 7.986, -13.159], [-1.951, 8.244, -11.977], [-0.13, 4.385, -11.868], [0.148, 9.929, -11.867], [1.968, 8.232, -11.779], [-1.952, 7.017, -9.854], [1.967, 6.891, -9.783], [-3.878, 5.571, -9.799], [-0.028, 5.57, -9.799], [1.965, 8.304, -7.841], [-1.955, 8.338, -7.857], [0.018, 9.702, -7.851], [-0.006, 4.157, -7.851], [-3.912, 5.547, -5.884], [-0.005, 5.546, -5.884], [-1.957, 6.941, -5.893], [1.964, 6.922, -5.878], [-1.96, 8.317, -3.921], [-1.96, 2.772, -3.921], [0.0, 9.703, -3.921], [0.0, 4.158, -3.921], [0.0, 0.0, -1.96], [0.0, 5.545, -1.96], [-1.96, 6.931, -1.96], [1.96, 6.931, -1.96], [-1.96, 8.317, 0.0], [-1.96, 2.772, 0.0], [0.0, 9.703, 0.0], [0.0, 4.158, 0.0], [-3.921, 5.545, 1.96], [0.0, 5.545, 1.96], [-1.96, 6.931, 1.96], [1.96, 6.931, 1.96], [1.96, 2.772, 3.921], [-1.96, 2.772, 3.921], [0.0, 9.703, 3.921], [0.0, 4.158, 3.921], [-3.924, 5.537, 5.885], [-0.004, 5.555, 5.874], [-1.969, 6.932, 5.891], [1.964, 6.932, 5.891], [-0.004, 4.173, 7.83], [-0.004, 9.68, 7.84], [-1.979, 8.314, 7.868], [1.969, 8.312, 7.869], [-0.008, 5.616, 9.75], [-0.007, 11.012, 9.829], [-2.007, 6.928, 9.839], [1.993, 6.926, 9.841], [-0.011, 4.176, 11.636], [-0.01, 9.641, 11.85], [-2.131, 8.087, 11.957], [2.105, 8.087, 11.959], [1.948, 4.464, 13.164], [-1.972, 4.464, 13.166], [-2.762, 6.509, 13.526], [2.733, 6.509, 13.529], [-0.012, 4.469, 14.185], [1.096, 9.195, 14.994], [-1.127, 9.194, 14.995], [1.958, 7.226, 15.739], [-1.984, 7.227, 15.74], [-0.014, 6.084, 15.716], [-0.014, 2.807, 15.768], [-2.825, 5.279, 16.561], [2.795, 5.278, 16.561], [-0.014, 4.434, 17.288], [-1.145, 8.019, 17.709], [1.12, 8.018, 17.71], [1.949, 4.457, 18.494], [-1.971, 4.457, 18.495], [-1.145, 6.442, 19.27], [1.119, 6.441, 19.271], [-0.011, 10.023, 19.702], [1.096, 3.634, 20.426], [-1.123, 3.633, 20.427]]}, "structure_relaxed_in_r2scan": {"lattice_angstrom": [[3.921, 5.545, 0.0], [-3.921, 5.545, 0.0], [-1.969, 1.892, 36.958]], "species": ["P", "P", "Ni", "Ni", "P", "P", "P", "P", "P", "Ni", "Ni", "Si", "Ge", "Ge", "Si", "Ge", "Ge", "Si", "Si", "Si", "Si", "Ge", "Ge", "Si", "Si", "Ge", "Ge", "Si", "Si", "Ge", "Ge", "Si", "Si", "Ge", "Ge", "Si", "Si", "Ge", "Ge", "Si", "Si", "Ge", "Ge", "Si", "Si", "Ge", "Ge", "Si", "Si", "Ge", "Ge", "Ge", "Ge", "Si", "Si", "Si", "Si", "Ge", "Ge", "Ge", "Ge", "Si", "Si", "Ni", "Ni", "P", "P", "P", "P", "P", "Ni", "Ni", "P", "P", "P", "P", "P", "P", "P", "Ni", "Ni", "P", "P", "P", "P", "P"], "cartesian_positions_angstrom": [[-1.957, 4.211, -15.774], [1.963, 6.447, -15.688], [0.002, 5.31, -15.749], [0.004, 10.854, -15.75], [-0.86, 8.918, -14.98], [0.866, 3.373, -14.979], [1.963, 8.077, -14.192], [-0.814, 6.063, -13.457], [-3.101, 6.063, -13.456], [-0.02, 2.527, -13.124], [0.024, 8.072, -13.124], [-1.958, 8.062, -11.992], [-0.181, 4.436, -11.844], [0.186, 9.981, -11.844], [1.963, 8.223, -11.751], [-1.96, 6.997, -9.816], [1.961, 6.887, -9.763], [-3.89, 5.555, -9.75], [-0.03, 5.555, -9.75], [1.961, 8.298, -7.827], [-1.96, 8.332, -7.837], [0.011, 9.692, -7.824], [-0.01, 4.148, -7.824], [-3.913, 5.543, -5.876], [-0.007, 5.543, -5.876], [-1.96, 6.942, -5.885], [1.96, 6.924, -5.871], [-1.96, 8.317, -3.921], [-1.96, 2.772, -3.921], [0.0, 9.703, -3.921], [0.0, 4.158, -3.921], [0.0, 0.0, -1.96], [0.0, 5.545, -1.96], [-1.96, 6.931, -1.96], [1.96, 6.931, -1.96], [-1.96, 8.317, 0.0], [-1.96, 2.772, 0.0], [0.0, 9.703, 0.0], [0.0, 4.158, 0.0], [-3.921, 5.545, 1.96], [0.0, 5.545, 1.96], [-1.96, 6.931, 1.96], [1.96, 6.931, 1.96], [1.96, 2.772, 3.921], [-1.96, 2.772, 3.921], [0.0, 9.703, 3.921], [0.0, 4.158, 3.921], [-3.922, 5.541, 5.877], [-0.002, 5.562, 5.859], [-1.969, 6.942, 5.887], [1.966, 6.941, 5.887], [-0.002, 4.192, 7.809], [-0.003, 9.699, 7.829], [-1.977, 8.335, 7.844], [1.972, 8.335, 7.844], [-0.004, 5.63, 9.718], [-0.004, 11.021, 9.813], [-2.006, 6.942, 9.796], [1.999, 6.942, 9.796], [-0.005, 4.193, 11.605], [-0.005, 9.667, 11.836], [-2.148, 8.041, 11.936], [2.138, 8.042, 11.936], [1.931, 4.405, 13.129], [-1.941, 4.405, 13.129], [-2.766, 6.445, 13.463], [2.756, 6.445, 13.463], [-0.005, 4.41, 14.176], [1.094, 9.123, 14.968], [-1.105, 9.122, 14.968], [1.958, 7.183, 15.726], [-1.969, 7.182, 15.726], [-0.005, 6.036, 15.672], [-0.005, 2.744, 15.756], [-2.808, 5.243, 16.53], [2.797, 5.243, 16.529], [-0.005, 4.378, 17.288], [-1.138, 7.964, 17.691], [1.127, 7.964, 17.691], [1.956, 4.418, 18.473], [-1.966, 4.418, 18.474], [-1.138, 6.417, 19.256], [1.127, 6.417, 19.256], [-0.005, 10.002, 19.661], [1.111, 3.605, 20.422], [-1.122, 3.605, 20.422]]}}], "notes_on_the_results": {"notes": ["the search could add or remove atoms at the chemical potentials given, as if from a reservoir, and the interface energy includes what that gained; had the two crystals been their only source, with pure elements left over, the same cells would give 0.85 J/m², or less if those elements reacted in turn"]}, "run_times": ["structure search with the learned potential PET-MAD (86 atoms): 419 s on 16 vCPUs (AMD EPYC).", "r²SCAN relaxation in our DFT code (86 atoms): 89 s on 16 vCPUs (Intel Xeon).", "r²SCAN single point in our DFT code (86 atoms): 266 s on 16 vCPUs (Intel Xeon)."]}